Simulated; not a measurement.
{"material": "amorphous Ge₀.₈Sc₀.₂O₁.₉ on GaN", "family": "amorphous insulators on GaN and silicon carbide", "design": {"channel": "GaN", "host": "Ge", "guest": "Sc", "share": 0.2, "nitrogen": 0}, "what": "one cell of amorphous Ge₀.₈Sc₀.₂O₁.₉", "formula": "Sc8Ge32O76", "method": "Quenched from the melt with the learned potential PET-MAD, which also gave the vibrations, and relaxed with its cell in r²SCAN (our DFT code). The gap with vibrations is from one snapshot, so its difference from the gap at rest is noisy. A gap is at Γ. It passes over one filled level for every 20 anions, and up to as many empty ones that are spread over fewer than ten atoms. The optical permittivity is from r²SCAN in VASP.", "check_against_measurements": {"summary": "Barriers for holes were compared with 18 photoemission values from three groups, mostly of simple oxides on GaN. A change of insulator within one group's values was 0.63 eV off, against 1.03 eV for predicting no change, but among the metal oxides alone it was hardly better than predicting no change. Barriers for electrons failed the same check (1.6 eV off, no better than no change), and oxynitrides, the interface's own dipole and the other properties are unchecked.", "properties": {"barrier for holes": {"bar": "missed, with an error in a change of 0.63 eV, where 0.5 was allowed and predicting no change gives 1.03", "least_change_taken_as_resolved": "0.65 eV"}}, "failed": {"barrier for electrons": "an error in a change of 1.63 eV, against a bar of 0.50 and 1.60 for predicting no change"}}, "known_limit": "Against 12 measured cases on GaN and SiC, ten of this method's conduction edges were within about 0.8 eV, as often high as low. MgO's was about 3 eV too low, and that of an oxide of Al and Ti 1.5 eV too high. So a change in the barrier for electrons between insulators was no better than predicting none.", "caveats": ["By our own rule, a cell is partly crystallised if its cations' strongest Bragg peak is over half a perfect crystal's. Glassy ones have 0.15 to 0.4 of it, and some lie between.", "The hybrid's gaps of these glasses can miss those of real films by about 2 eV either way. Silica's is 9.9 eV against a measured 8.9 (Afanas'ev and Stesmans, 2000), and MgO's barriers on GaN are 2.3 eV for holes and 0.1 for electrons, against a measured 1.2 and 2.8 (Supardan and colleagues, 2019)."], "quench_ps": 15.0, "partly_crystallised": false, "density_g_cm3": 3.686, "optical_permittivity_zz": 2.848, "gap_ev": {"r2scan": 3.518, "hse06": 4.646, "dielectric_dependent_pbe0": 6.426, "dielectric_dependent_pbe0_with_vibrations": 6.161}, "cations": {"Ge": {"anions_around": 4.125, "median_bond_angstrom": 1.758}, "Sc": {"anions_around": 5.75, "median_bond_angstrom": 2.191}}, "largest_force_left_ev_angstrom": 0.059, "structure_from_learned_potential": {"lattice_angstrom": [[12.094, 0.0, 0.0], [0.0, 12.094, 0.0], [0.0, 0.0, 12.094]], "sites_fractional": [["O", 0.9625, 0.8005, 0.9981], ["Ge", 0.3514, 0.9315, 0.5458], ["O", 0.433, 0.7138, 0.8284], ["O", 0.8188, 0.2793, 0.7546], ["Ge", 0.0051, 0.2035, 0.503], ["O", 0.0, 0.1549, 0.3688], ["Sc", 0.4596, 0.2834, 0.211], ["O", 0.6221, 0.0762, 0.9496], ["Ge", 0.6989, 0.8036, 0.5765], ["O", 0.1067, 0.3266, 0.1388], ["O", 0.0786, 0.0159, 0.9787], ["Ge", 0.7083, 0.5255, 0.0865], ["O", 0.1638, 0.1535, 0.2229], ["Sc", 0.323, 0.7924, 0.9353], ["O", 0.5194, 0.126, 0.2539], ["O", 0.6411, 0.9327, 0.548], ["Ge", 0.5801, 0.9808, 0.4274], ["Ge", 0.3386, 0.0414, 0.7754], ["O", 0.4385, 0.8719, 0.652], ["Sc", 0.9837, 0.4291, 0.0837], ["O", 0.0191, 0.9288, 0.2831], ["O", 0.7156, 0.2711, 0.5364], ["O", 0.6263, 0.7109, 0.2086], ["O", 0.5993, 0.2872, 0.8429], ["O", 0.4266, 0.6149, 0.6347], ["Sc", 0.7855, 0.1719, 0.6438], ["O", 0.0559, 0.5127, 0.5258], ["O", 0.2915, 0.397, 0.5254], ["Ge", 0.9515, 0.4415, 0.5999], ["O", 0.6588, 0.4782, 0.9614], ["O", 0.7792, 0.4443, 0.3795], ["Ge", 0.0623, 0.2513, 0.2709], ["O", 0.6622, 0.0968, 0.7179], ["O", 0.0096, 0.1899, 0.8364], ["O", 0.5401, 0.3157, 0.0773], ["O", 0.9332, 0.317, 0.2347], ["O", 0.2458, 0.9249, 0.2631], ["Ge", 0.1947, 0.5088, 0.56], ["Sc", 0.3383, 0.0763, 0.2971], ["O", 0.2137, 0.2118, 0.9721], ["O", 0.3186, 0.3725, 0.1131], ["Ge", 0.5943, 0.741, 0.3452], ["Ge", 0.7277, 0.0031, 0.0118], ["O", 0.1965, 0.0938, 0.7791], ["Ge", 0.278, 0.8137, 0.1725], ["Ge", 0.9781, 0.9246, 0.9255], ["Sc", 0.321, 0.5847, 0.7975], ["O", 0.6266, 0.7404, 0.684], ["O", 0.0071, 0.4081, 0.7286], ["O", 0.3249, 0.0541, 0.6286], ["O", 0.1515, 0.2074, 0.5427], ["Ge", 0.558, 0.3726, 0.9483], ["O", 0.9096, 0.7571, 0.4165], ["O", 0.2054, 0.889, 0.6427], ["Ge", 0.5845, 0.1433, 0.8259], ["Ge", 0.2294, 0.2429, 0.113], ["O", 0.8345, 0.8277, 0.6167], ["O", 0.2171, 0.5209, 0.697], ["O", 0.4328, 0.4444, 0.9121], ["O", 0.6905, 0.0603, 0.3765], ["Ge", 0.9399, 0.8069, 0.2842], ["Ge", 0.2654, 0.7207, 0.4007], ["O", 0.0294, 0.8983, 0.7894], ["Ge", 0.6638, 0.1236, 0.2477], ["Ge", 0.481, 0.7386, 0.6923], ["O", 0.36, 0.8081, 0.4631], ["O", 0.7448, 0.0673, 0.1421], ["O", 0.2235, 0.0075, 0.4527], ["O", 0.2757, 0.582, 0.9587], ["O", 0.0393, 0.7298, 0.6314], ["O", 0.272, 0.5912, 0.4642], ["O", 0.8166, 0.4926, 0.5956], ["O", 0.6814, 0.7199, 0.4569], ["Ge", 0.7285, 0.7728, 0.1258], ["Ge", 0.3539, 0.4876, 0.0311], ["O", 0.9299, 0.3719, 0.9497], ["O", 0.7712, 0.6526, 0.0578], ["O", 0.3424, 0.2198, 0.3775], ["O", 0.5909, 0.467, 0.5214], ["O", 0.1351, 0.7784, 0.4101], ["Ge", 0.1267, 0.9228, 0.3807], ["O", 0.4406, 0.0169, 0.449], ["Ge", 0.7231, 0.411, 0.5127], ["Ge", 0.2384, 0.2847, 0.4477], ["O", 0.434, 0.5726, 0.1192], ["Ge", 0.9379, 0.3159, 0.8209], ["O", 0.0433, 0.5722, 0.0367], ["Ge", 0.0499, 0.708, 0.0713], ["O", 0.9597, 0.1172, 0.6076], ["O", 0.1349, 0.3417, 0.3643], ["O", 0.8499, 0.994, 0.9319], ["O", 0.4939, 0.6323, 0.3586], ["Ge", 0.1243, 0.8016, 0.7266], ["O", 0.3295, 0.933, 0.8645], ["O", 0.2915, 0.6977, 0.2606], ["Ge", 0.7984, 0.3632, 0.2647], ["O", 0.1792, 0.7793, 0.0658], ["O", 0.6782, 0.8681, 0.0326], ["O", 0.8156, 0.8398, 0.2187], ["O", 0.385, 0.8346, 0.0837], ["Sc", 0.4467, 0.5128, 0.4913], ["O", 0.8189, 0.4485, 0.1431], ["O", 0.9344, 0.3261, 0.5127], ["Ge", 0.1217, 0.1303, 0.9], ["O", 0.3512, 0.1697, 0.1536], ["O", 0.4443, 0.4263, 0.3201], ["Ge", 0.496, 0.536, 0.243], ["O", 0.4395, 0.1347, 0.814], ["O", 0.0068, 0.7036, 0.2105], ["O", 0.6297, 0.4968, 0.2055], ["Sc", 0.1355, 0.0411, 0.6167], ["O", 0.206, 0.7255, 0.8149], ["O", 0.0308, 0.936, 0.509], ["Ge", 0.9584, 0.8118, 0.5414], ["O", 0.6923, 0.2664, 0.2554], ["O", 0.554, 0.8766, 0.3287]]}, "structure_after_r2scan": {"lattice_angstrom": [[12.057, -0.296, 0.329], [-0.296, 12.354, 0.254], [0.329, 0.254, 11.816]], "sites_fractional": [["O", 0.9692, 0.8205, 0.996], ["Ge", 0.3583, 0.9133, 0.5613], ["O", 0.4167, 0.6985, 0.8378], ["O", 0.8281, 0.2418, 0.7956], ["Ge", 0.0096, 0.2076, 0.519], ["O", 0.9796, 0.188, 0.3809], ["Sc", 0.4568, 0.2796, 0.2152], ["O", 0.6117, 0.0693, 0.9465], ["Ge", 0.6972, 0.7905, 0.5787], ["O", 0.12, 0.3404, 0.1325], ["O", 0.0567, 0.0464, 0.9614], ["Ge", 0.7192, 0.5305, 0.0748], ["O", 0.1362, 0.1604, 0.2201], ["Sc", 0.3243, 0.8029, 0.9277], ["O", 0.5238, 0.1283, 0.2534], ["O", 0.6524, 0.9195, 0.5451], ["Ge", 0.5904, 0.9693, 0.426], ["Ge", 0.336, 0.0548, 0.7704], ["O", 0.444, 0.8527, 0.6588], ["Sc", 0.0003, 0.4429, 0.0824], ["O", 0.0232, 0.9256, 0.2776], ["O", 0.7146, 0.2759, 0.5537], ["O", 0.6309, 0.7041, 0.2078], ["O", 0.6064, 0.2869, 0.8374], ["O", 0.411, 0.6069, 0.6392], ["Sc", 0.7954, 0.1779, 0.6543], ["O", 0.0461, 0.5011, 0.5218], ["O", 0.2866, 0.3974, 0.5281], ["Ge", 0.9351, 0.4472, 0.6147], ["O", 0.6882, 0.4675, 0.9518], ["O", 0.7641, 0.4472, 0.3781], ["Ge", 0.0609, 0.2701, 0.2716], ["O", 0.6595, 0.0972, 0.7128], ["O", 0.0587, 0.2538, 0.8137], ["O", 0.5566, 0.3012, 0.0805], ["O", 0.9476, 0.357, 0.2466], ["O", 0.2529, 0.9268, 0.257], ["Ge", 0.1839, 0.5004, 0.5571], ["Sc", 0.352, 0.0688, 0.3125], ["O", 0.2279, 0.2069, 0.9718], ["O", 0.3335, 0.3559, 0.1189], ["Ge", 0.5932, 0.7352, 0.3457], ["Ge", 0.7231, 0.0068, 0.002], ["O", 0.1987, 0.1048, 0.7674], ["Ge", 0.2844, 0.8199, 0.1673], ["Ge", 0.975, 0.9402, 0.9113], ["Sc", 0.2857, 0.5856, 0.7995], ["O", 0.6214, 0.7243, 0.6932], ["O", 0.9578, 0.4462, 0.7578], ["O", 0.3329, 0.043, 0.6222], ["O", 0.156, 0.2041, 0.5423], ["Ge", 0.5774, 0.3674, 0.9502], ["O", 0.9064, 0.7514, 0.4183], ["O", 0.2099, 0.8801, 0.6297], ["Ge", 0.584, 0.1468, 0.8235], ["Ge", 0.2293, 0.2372, 0.1158], ["O", 0.8305, 0.8095, 0.6238], ["O", 0.1914, 0.5129, 0.6981], ["O", 0.46, 0.4423, 0.9202], ["O", 0.6946, 0.0602, 0.3673], ["Ge", 0.9396, 0.8052, 0.2807], ["Ge", 0.2621, 0.7217, 0.4023], ["O", 0.039, 0.9089, 0.7759], ["Ge", 0.6688, 0.1296, 0.2386], ["Ge", 0.4766, 0.7197, 0.6991], ["O", 0.3586, 0.8041, 0.4653], ["O", 0.747, 0.075, 0.1273], ["O", 0.216, 0.0173, 0.4392], ["O", 0.259, 0.5273, 0.9557], ["O", 0.0331, 0.7247, 0.6389], ["O", 0.2651, 0.5902, 0.4619], ["O", 0.8056, 0.4949, 0.5906], ["O", 0.6711, 0.709, 0.4617], ["Ge", 0.7335, 0.7739, 0.1185], ["Ge", 0.3625, 0.4724, 0.0291], ["O", 0.9301, 0.3528, 0.9792], ["O", 0.772, 0.6631, 0.04], ["O", 0.353, 0.2179, 0.3838], ["O", 0.5775, 0.4594, 0.532], ["O", 0.1342, 0.7796, 0.4109], ["Ge", 0.1291, 0.9222, 0.3742], ["O", 0.45, 0.9998, 0.452], ["Ge", 0.7098, 0.4109, 0.5183], ["Ge", 0.2473, 0.2861, 0.4444], ["O", 0.4185, 0.5706, 0.119], ["Ge", 0.935, 0.3226, 0.8397], ["O", 0.0363, 0.592, 0.016], ["Ge", 0.049, 0.7202, 0.061], ["O", 0.9667, 0.1029, 0.6161], ["O", 0.15, 0.346, 0.3615], ["O", 0.8424, 0.9932, 0.9096], ["O", 0.4882, 0.6268, 0.3568], ["Ge", 0.1201, 0.7992, 0.7255], ["O", 0.3163, 0.9398, 0.8543], ["O", 0.2949, 0.706, 0.2588], ["Ge", 0.804, 0.3756, 0.2635], ["O", 0.1865, 0.7828, 0.0605], ["O", 0.6772, 0.8717, 0.0346], ["O", 0.8186, 0.8366, 0.2143], ["O", 0.3936, 0.8412, 0.0705], ["Sc", 0.4389, 0.5074, 0.4944], ["O", 0.8284, 0.4703, 0.1442], ["O", 0.9332, 0.3099, 0.5767], ["Ge", 0.1271, 0.1572, 0.8867], ["O", 0.3424, 0.1615, 0.1685], ["O", 0.4412, 0.4243, 0.3228], ["Ge", 0.4911, 0.5362, 0.2375], ["O", 0.4385, 0.1439, 0.8099], ["O", 0.0043, 0.7059, 0.2051], ["O", 0.6206, 0.4954, 0.1866], ["Sc", 0.1337, 0.0335, 0.6088], ["O", 0.1933, 0.726, 0.821], ["O", 0.0295, 0.9278, 0.5091], ["Ge", 0.9562, 0.8024, 0.5434], ["O", 0.7138, 0.2654, 0.2495], ["O", 0.5665, 0.8701, 0.3255]]}, "run_times": ["r²SCAN and HSE06 on the channel's crystal in our DFT code (4 atoms): 11 s on 16 vCPUs (Intel Xeon).", "melt, quench and vibrations of the glass with PET-MAD, 6 runs (116 atoms): 2,376 to 3,223 s each on 4 vCPUs (AMD EPYC).", "r²SCAN relaxation of the glass in our DFT code, 6 runs (116 atoms): 226 to 711 s each on 16 vCPUs (AMD EPYC, Intel Xeon).", "levels of the glass in our DFT code, once with HSE06 and twice with dielectric-dependent PBE0, 6 runs (116 atoms): 438 to 780 s each on 16 vCPUs (AMD EPYC).", "melt and quench of the insulator on the channel with PET-MAD, 10 runs (293 atoms): 1,274 to 1,779 s each on 16 vCPUs (AMD EPYC).", "r²SCAN relaxation of the stack in our DFT code, 10 runs (383 atoms): 318 to 1,146 s each on 16 vCPUs (AMD EPYC)."]}